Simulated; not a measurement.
{"material": "amorphous Si₇₇Mg₂₃ oxynitride with 32% N", "nominal_atomic_percent": {"Mg": 9.11, "N": 19.33, "O": 41.08, "Si": 30.48}, "how_its_cells_were_made": "The learned potential PET-MAD-S 1.6 cooled 6 melts of about 98 atoms (starting temperature 3600 to 4100 K) at 80 to 91 K/ps, with its pressure corrected to DFT's, to 45% of their starting temperature, and then to 300 K in a few ps. VASP, in r²SCAN+rVV10 without spin, then relaxed each glass's atoms and volume at 0 K. Springs kept the hot anions from pairing. So fast a quench leaves more disorder than a real glass has, and the composition may really crystallise or unmix.", "cell": "Number 1 of 6. One cell's values scatter about the glass's.", "atoms_in_the_cell": {"Mg": 9, "N": 20, "O": 41, "Si": 31}, "structure": {"method": "A learned potential's quench, last relaxed in r²SCAN+rVV10 by our DFT code.", "cubic_cell_side_angstrom": 10.632, "positions_angstrom": {"Mg": [[9.35, 0.21, 5.15], [2.78, 10.27, 5.94], [1.42, 1.77, 4.7], [9.15, 0.81, 8.57], [8.23, 3.67, 9.71], [2.77, 6.13, 0.65], [6.13, 9.78, 5.01], [3.63, 3.6, 6.03], [4.41, 7.65, 6.38]], "N": [[2.73, 8.1, 0.14], [0.4, 1.34, 9.23], [10.28, 3.81, 10.34], [9.55, 8.07, 2.14], [1.74, 3.9, 5.07], [8.85, 5.74, 0.95], [6.85, 4.8, 2.99], [0.35, 6.06, 3.7], [6.82, 5.28, 5.85], [7.13, 7.71, 2.27], [2.31, 2.67, 0.24], [4.55, 5.03, 7.28], [1.65, 5.62, 7.33], [7.81, 7.57, 10.04], [8.58, 7.07, 4.63], [4.17, 8.2, 2.72], [3.01, 5.0, 9.67], [5.15, 3.35, 4.63], [7.59, 1.78, 9.74], [9.94, 6.24, 8.95]], "O": [[1.22, 8.14, 8.49], [2.74, 2.04, 2.9], [3.05, 6.09, 3.98], [3.25, 10.49, 1.52], [2.07, 4.46, 2.31], [7.81, 3.05, 4.9], [7.28, 5.17, 8.61], [0.07, 1.65, 1.31], [9.99, 5.04, 5.95], [3.35, 9.81, 8.71], [4.45, 3.62, 1.7], [8.58, 9.66, 8.42], [0.71, 6.33, 0.91], [5.75, 1.09, 0.57], [4.71, 9.71, 6.57], [3.59, 1.59, 5.71], [2.94, 8.3, 5.27], [8.06, 9.65, 4.2], [5.12, 6.08, 1.3], [5.25, 8.73, 0.66], [3.6, 7.3, 8.22], [1.23, 0.79, 6.57], [6.1, 7.84, 5.38], [4.78, 0.53, 3.67], [8.65, 1.24, 6.66], [10.59, 7.44, 6.33], [6.01, 9.13, 8.79], [8.16, 1.24, 1.97], [6.69, 3.08, 7.33], [10.17, 1.4, 3.87], [9.25, 3.51, 2.49], [0.31, 3.1, 7.23], [7.87, 7.24, 7.29], [1.63, 8.06, 2.8], [5.26, 0.94, 8.43], [2.65, 2.63, 8.16], [6.3, 1.07, 5.59], [4.85, 3.08, 9.66], [6.97, 4.0, 0.75], [2.18, 10.57, 4.07], [7.71, 9.95, 0.27]], "Si": [[8.16, 4.51, 1.9], [5.52, 7.63, 1.84], [8.32, 7.37, 1.04], [5.71, 4.59, 1.69], [8.25, 6.57, 8.71], [10.07, 6.43, 5.12], [7.52, 9.17, 9.46], [7.42, 2.14, 6.19], [6.21, 4.68, 7.33], [4.94, 1.72, 4.84], [10.26, 5.45, 10.56], [1.78, 5.06, 3.83], [2.92, 7.72, 3.78], [3.24, 5.66, 8.16], [5.83, 1.79, 9.69], [7.33, 6.88, 5.78], [7.39, 0.87, 0.59], [0.35, 7.17, 2.34], [0.51, 6.87, 7.79], [9.59, 1.9, 2.45], [0.79, 4.39, 6.43], [2.69, 8.38, 9.15], [2.89, 3.16, 1.74], [4.88, 10.06, 8.14], [3.69, 8.98, 1.16], [3.22, 3.34, 9.57], [3.23, 0.47, 3.01], [1.18, 1.83, 7.84], [0.57, 2.38, 10.55], [8.33, 8.25, 3.39], [6.62, 4.15, 4.55]]}}, "density": {"method": "The volume that VASP's r²SCAN+rVV10 gave after the learned potential's quench.", "known_error": "It was 4% from the measured density (root mean square) in 45 oxide glasses and dense films.", "g_per_cm3": 2.8}, "thermal_conductivity": {"method": "Calculated by the harmonic theory of Allen and Feldman, in r²SCAN+rVV10 without spin, by our plane-wave PAW DFT code. That relaxed the cell's atoms again at its volume, to 0.003 eV/Å, and found its force constants by perturbation theory, at 500 eV and Γ. They were interpolated to 4×4×4 wavevectors, with the long-ranged forces of the Born charges. A mode's diffusivity sums its couplings to the others by the heat flux, and we gave that sum's delta function a Gaussian's standard deviation of 1.6 meV, which is four spacings of the lower half of the modes. The modes have Bose–Einstein statistics, and the structure is frozen at every temperature. Anharmonicity, the long free paths of sound waves, any electrons' heat and a film's interfaces are left out.", "known_error": "It usually reads low, and it failed its check on films. For about 55 bulk oxide glasses at room temperature, it gave a median 0.8 of the measured value, and 0.65 to 1.1 for eight in ten. About a quarter of those were measured as diffusivities, which we multiplied by our own heat capacities. For 19 oxide and nitride films the median was 0.8 too, but that range was 0.5 to 1.6, and it predicted the changes between one laboratory's films no better than assuming none. In–Zn and In–Ga–Zn oxides read 0.45 to 0.75, and no oxide of Hf or Zr could be checked. Other temperatures are nearly unchecked, and the cold values can be much lower still, as Si₃N₄'s was at 100 K.", "at_300_k_w_per_m_k": 1.03, "along_x_y_and_z_at_300_k_w_per_m_k": [1.01, 1.03, 1.04], "by_temperature_w_per_m_k": {"100 K": 0.433, "150 K": 0.656, "200 K": 0.819, "250 K": 0.939, "300 K": 1.03, "400 K": 1.15, "500 K": 1.23, "600 K": 1.28}}, "dielectric_response": {"method": "Perturbation theory in r²SCAN+rVV10 by our DFT code, on a shifted 2×2×2 mesh, with the ions' part from the harmonic modes at Γ. One soft mode can dominate that part in a cell.", "known_error": "These weren't themselves checked against measurements. In 356 oxide cells both constants were a median 2% above those of a method in VASP, whose static constant erred by about 25% against measured oxides. That one was 1.6 to 1.8 times too high for five of nine films with much La or Zr, and only 0.4 to 0.6 of the four highest measured constants, those of Nb₂O₅, SrTa₂O₆, LaLuO₃ and a bismuth borate.", "electronic_dielectric_constant": 2.92, "static_dielectric_constant": 6.61, "mean_born_charges_e": {"Mg": 2.09, "N": -2.13, "O": -1.78, "Si": 3.12}}, "run_times": ["r²SCAN+rVV10 relaxation, perturbation theory with a field and Allen–Feldman sums in our DFT code (101 atoms): 449 s on 16 vCPUs (AMD EPYC)."]}